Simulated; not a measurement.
{"formula": "BaAg3Au2", "space_group": "P6/mmm", "property": "electric field gradients and quadrupole couplings", "method": {"name": "r²SCAN", "program": "dft", "known_error": "These runs use's own PAW data, which differ from the ground state's."}, "notes": ["The gradients are for atoms at rest. Vzz is the tensor's principal value of largest size. A coupling is the size of eQVzz/h, for the isotope's tabulated quadrupole moment Q (Stone, IAEA, INDC(NDS)-0833, 2021).", "Spin–orbit coupling is left out, which can move the gradients at and beside Au. In our tests it moved some heavy elements' by next to nothing, and Bi's in Bi₂Se₃ by over half."], "caution": "Some of these results are doubtful; see the notes after them.", "structure": {"cell": {"a": 5.822, "c": 4.598}, "sites": [["Ba", "1a", 0, 0, 0], ["Ag", "3g", 0.5, 0, 0.5], ["Au", "2c", "1/3", "2/3", 0]], "relaxed_in": "r²SCAN", "starting_structure": "a calculated one from the Open Quantum Materials Database"}, "values": {"sites": {"Ba": {"Vzz_1e21_V_per_m2": 12.2, "asymmetry": 0.0, "isotope": "137Ba", "quadrupole_coupling_size_MHz": 69.9, "highest_NQR_line_MHz": 34.9}, "Ag": {"Vzz_1e21_V_per_m2": 11.6, "asymmetry": 0.35}, "Au": {"Vzz_1e21_V_per_m2": -23.9, "asymmetry": 0.0, "Vzz_axis": "along c", "isotope": "197Au", "quadrupole_coupling_size_MHz": 316, "highest_NQR_line_MHz": 158}}}, "ground_state": {"method": "r²SCAN", "program": "dft", "energy_above_hull_meV_per_atom": 55, "magnetic_order": "none"}, "notes_on_the_results": {"notes": ["By Löwdin's projections in the DFT code, Au's d orbitals hold 9.76 electrons, and dxy + dx²−y² − (dxz + dyz)/2 − dz² is +0.02, with z along the axis of Vzz. These counts move charge from anions to cations, so they compare only between sites with like neighbours, and to about 0.03 electron. A positive imbalance makes Vzz more positive, but uneven p orbitals, which aren't counted, often outweigh it.", "The gradient at Au is less sure than the known error says. Those of linear gold(I) were 11 to 38% too small, and those of square-planar gold(III) up to 1.9 mm/s off, most of all where the measured one is near zero.", "At Ba and Ag, a coarser mesh of k-points may change the gradient by up to a quarter, or by 0.04 × 10²¹ V/m² where it is small."]}, "run_times": {"this_property": ["r²SCAN single point with electric field gradients (6 atoms, 3,528 k-points): 29 s on 4 vCPUs (Intel Xeon).", "r²SCAN single point with electric field gradients on a coarser k-mesh as a check (6 atoms, 1,694 k-points): 21 s on 4 vCPUs (Intel Xeon).", "r²SCAN single point (6 atoms, 891 k-points): 15 s on 4 vCPUs (AMD EPYC).", "Together these used 4.3 vCPU-minutes."]}}